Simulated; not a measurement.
{"formula": "Ca4MnN4", "space_group": "P-1", "property": "Bader charges", "method": {"name": "r²SCAN, with Bader's analysis of the density", "program": "our DFT code", "known_error": "In our tests on over 100 crystals, our DFT code's and VASP's mean charges of an element differed by 0.01 e in the median, and by about 0.3 e at most, in perchlorates, where our DFT code's match a calculation with all the electrons."}, "notes": ["Sites are numbered by element in the order of the structure's list, and are given only where an element's atoms differ by 0.05 e or more.", "A Bader charge is not an oxidation state: in a salt it's usually smaller, and in an alloy it also counts how the atoms share the space.", "Our own script averages the atoms' charges, and gives any maximum of the density on a bond between two like atoms of a non-metal or metalloid to those atoms.", "The remaining notes are on the crystal's structure and ground state.", "r²SCAN can choose the wrong magnetic order, or give one to a crystal that really has none."], "caution": "The crystal's structure or ground state is in some doubt; see the notes after the results.", "values": {"mean_charges_e": {"Ca": 1.41, "Mn": 1.41, "N": -1.77}, "charges_of_unlike_sites_e": {"N1": -1.73, "N2": -1.8, "N3": -1.76, "N4": -1.78}, "mean_basin_volumes_Å3": {"Ca": 13.1, "Mn": 9.9, "N": 18.0}}, "structure": {"cell": {"a": 5.951, "b": 5.924, "c": 8.658, "alpha": 71.28, "beta": 78.81, "gamma": 68.78}, "sites": [["Ca", "2i", 0.2118, 0.434, 0.3351], ["Ca", "2i", 0.2311, 0.9564, 0.118], ["Ca", "2i", 0.2716, 0.5142, 0.9299], ["Ca", "2i", 0.2739, 0.7845, 0.5233], ["Mn", "2i", 0.2769, 0.1519, 0.7471], ["N", "2i", 0.0261, 0.2943, 0.8886], ["N", "2i", 0.0795, 0.1738, 0.5931], ["N", "2i", 0.4728, 0.3612, 0.6968], ["N", "2i", 0.4937, 0.8361, 0.8472]], "relaxed_in": "r²SCAN", "starting_structure": "a calculated one from the Materials Project"}, "ground_state": {"method": "r²SCAN", "program": "our DFT code", "energy_above_hull_meV_per_atom": 73, "magnetic_order": "antiferromagnetic"}, "notes_on_the_results": {"notes": ["The remaining notes are on the crystal's structure and ground state.", "Another structure of this formula, one from the Materials Project in space group Pnma, lies 7 meV per atom below the crystal.", "Without a U, the gap in r²SCAN of a compound with moments on an open d shell can be several times too narrow."]}, "run_times": {"this_property": ["Our DFT code, r²SCAN single point with Bader charges (36 atoms, 200 k-points, spin-polarised): 4.6 min on 16 vCPUs (Intel Xeon)."]}}